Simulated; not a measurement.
{"formula": "KAg2CuSe2", "space_group": "C2/m", "property": "Bader charges", "method": {"name": "r²SCAN, with Bader's analysis of the density", "program": "our DFT code", "known_error": "In our tests on over 100 crystals, our DFT code's and VASP's mean charges of an element differed by 0.01 e in the median, and by about 0.3 e at most, in perchlorates, where our DFT code's match a calculation with all the electrons."}, "notes": ["Sites are numbered by element in the order of the structure's list, and are given only where an element's atoms differ by 0.05 e or more.", "A Bader charge is not an oxidation state: in a salt it's usually smaller, and in an alloy it also counts how the atoms share the space.", "Our own script averages the atoms' charges, and gives any maximum of the density on a bond between two like atoms of a non-metal or metalloid to those atoms.", "The remaining notes are on the crystal's structure and ground state.", "r²SCAN puts Cu's and Ag's filled d levels too high, so such a compound's gap is typically 0.6 to 1.1 eV too narrow, and can close."], "values": {"mean_charges_e": {"K": 0.82, "Ag": 0.21, "Cu": 0.35, "Se": -0.79}, "charges_of_unlike_sites_e": {"Se1": -0.76, "Se2": -0.82}, "mean_basin_volumes_Å3": {"K": 21.6, "Ag": 19.1, "Cu": 15.2, "Se": 30.6}}, "structure": {"cell": {"a": 16.014, "b": 4.215, "c": 8.691, "beta": 111.72}, "sites": [["K", "4i", 0.1287, 0, 0.05], ["Ag", "4i", 0.0648, 0, 0.4255], ["Ag", "4i", 0.3136, 0, 0.571], ["Cu", "4i", 0.3856, 0, 0.3285], ["Se", "4i", 0.2011, 0, 0.7236], ["Se", "4i", 0.4924, 0, 0.7711]], "relaxed_in": "r²SCAN", "starting_structure": "a calculated one, made by putting other elements into a structure from the Materials Project or the Crystallography Open Database and relaxing it with the learned potential PET-OMat"}, "ground_state": {"method": "r²SCAN", "program": "our DFT code", "energy_above_hull_meV_per_atom": 27, "magnetic_order": "none"}, "run_times": {"this_property": ["Our DFT code, r²SCAN single point with Bader charges (12 atoms, 384 k-points): 22 s on 16 vCPUs (Intel Xeon)."]}}